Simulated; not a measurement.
{"material": "amorphous Bi₆₀Ba₄₀ oxide", "family": "optical oxide films and glasses", "design": {"base": "Bi", "second": "Ba", "second_percent": 40, "third": null, "third_percent": 0, "fourth": null, "fourth_percent": 0}, "nominal_atomic_percent": {"Ba": 17.39, "Bi": 26.09, "O": 56.52}, "method": "One cell of this glass, which learned potentials quenched from the melt and DFT then relaxed. One cell's values scatter about the glass's. Springs kept the hot anions from pairing. So fast a quench leaves more disorder than a real glass has, and the composition may really crystallise or unmix. VASP then calculated the cells in r²SCAN+rVV10 at one k-point, without spin. A cell counts as relaxed if no force is over 0.15 eV/Å. A learned potential proposes how the ions follow a strain or a field, and directions in which it slides are pinned. That can leave one cell's modulus a fifth too high. The moduli are Voigt's averages, an upper bound. Neighbours are counted within 1.32 times the cation's usual distance to its three nearest anions, and their means are over the cations. The mean bond length averages each kind of bond's median. The formation energy is from the elements' crystals and molecules, whose runs had their own cutoff and k-meshes, with no correction. The electrons' responses are plain r²SCAN's. ε∞ and the Born charges are from our DFT code, by perturbation theory on a 3×3×3 mesh, and the ions' part of κ from its r²SCAN+rVV10 forces at one k-point. For the charges and the ions' part, our DFT code first relaxed each cell's atoms and volume again, in r²SCAN+rVV10. ε∞, the other values and any relaxed structure shown are of the cells as VASP had relaxed them. The spectrum is VASP's, of independent electrons on a 2×2×2 mesh, with the empty bands raised by HSE06's shift. Tauc's line is fitted where α is 30,000 to 200,000 per cm, and no gap is given where it ends well below the cells' lowest transitions. The index is at 633 nm, from our DFT code's ε∞, with that spectrum's dispersion.", "check_against_measurements": {"summary": "Against measurements on dense films and bulk glasses of oxides and oxynitrides, this method's mean error, and its root-mean-square error in a change, were: density 1% low and 5% (45 cases); Young's modulus 18% low and 21% (29 cases); index 1% high and 3% (34 cases); dielectric constant κ 3% low and 37% (76 cases); Tauc gap 13% low and 23% (31 cases, and 1 with no value). Over amorphous materials of all sorts, they were 1% high and 2% for 50 bond lengths, and 1% high and 13% for 53 coordination numbers. No formation energy or thermal conductivity was compared. Those cases had ε∞, the Born charges and the forces from VASP, so the index and κ with our DFT code's haven't been compared with measurements.", "properties": {"density": {"bar": "met", "least_change_taken_as_resolved": "12%"}, "Young's modulus": {"bar": "missed, with an error in a change of 21% (23% among films), against a bar of 11% and 64% for predicting no change", "least_change_taken_as_resolved": "26%"}, "refractive index": {"bar": "missed, with an error in a change of 4.1% among films, against a bar of 3.5% and 19% for predicting no change", "least_change_taken_as_resolved": "7%"}, "dielectric constant κ": {"bar": "missed, with an error in a change of 37% (45% among films), against a bar of 15% and 90% for predicting no change", "least_change_taken_as_resolved": "57%"}, "Tauc gap": {"bar": "missed, with an error in a change of 23%, against a bar of 9% and 39% for predicting no change", "least_change_taken_as_resolved": "26%"}, "mean bond length": {"bar": "missed, with an error in a change of 2.7% among films, against a bar of 2% and 22% for predicting no change", "least_change_taken_as_resolved": "4%"}, "mean coordination number": {"bar": "missed, with an error in a change of 13% (15% among films), against a bar of 10% and 69% for predicting no change", "least_change_taken_as_resolved": "17%"}}}, "doubts": ["Our DFT code's relaxation rearranged it, moving an atom by 1.1 Å, so the ions' part of its κ is of a different structure from its other values."], "atoms_in_the_cell": {"Ba": 18, "Bi": 26, "O": 57}, "density_g_per_cm3": 7.016, "youngs_modulus_gpa": null, "mean_coordination": 5.091, "mean_bond_length_angstrom": 2.466, "formation_energy_ev_per_atom": -1.898, "static_dielectric_constant": 21.459, "refractive_index": 2.156, "tauc_gap_ev": 3.105, "bulk_modulus_gpa": null, "shear_modulus_gpa": null, "electronic_dielectric_constant": 4.333, "hse06_gap_between_levels_at_gamma_ev": 3.136, "failures": [], "structure_from_the_learned_potential": {"cubic_cell_side_angstrom": 13.174, "positions_angstrom": {"Ba": [[7.933, 0.4, 1.101], [1.223, 10.088, 10.636], [12.383, 0.241, 7.517], [0.684, 5.788, 11.223], [0.53, 10.932, 4.329], [11.728, 9.87, 8.087], [5.232, 2.037, 7.508], [7.761, 6.57, 11.482], [11.753, 2.949, 4.256], [9.619, 11.675, 11.219], [12.087, 6.186, 2.111], [6.262, 6.074, 2.479], [11.052, 2.957, 11.11], [9.312, 9.633, 1.558], [4.437, 2.503, 2.072], [12.21, 5.994, 7.335], [2.699, 4.399, 5.379], [5.255, 10.453, 10.218]], "Bi": [[0.547, 9.165, 0.926], [3.796, 3.543, 11.55], [3.947, 5.646, 8.735], [10.251, 12.491, 4.801], [2.532, 5.831, 1.787], [9.735, 5.901, 4.738], [0.564, 3.037, 0.694], [10.954, 9.035, 4.689], [2.573, 11.62, 7.485], [4.873, 12.96, 4.554], [8.199, 12.561, 8.066], [5.633, 10.684, 2.097], [11.657, 12.966, 1.776], [1.538, 1.151, 4.581], [2.017, 8.225, 7.601], [2.727, 0.248, 10.577], [6.805, 5.608, 6.904], [7.134, 9.169, 4.766], [8.039, 2.307, 4.463], [3.794, 7.695, 12.134], [0.892, 3.034, 8.988], [9.306, 3.179, 7.781], [8.878, 3.916, 1.13], [2.422, 12.461, 1.436], [11.107, 8.224, 11.684], [7.393, 2.224, 10.824]], "O": [[1.151, 9.847, 6.635], [3.253, 11.574, 11.354], [9.758, 4.45, 2.976], [0.805, 2.696, 5.835], [4.361, 3.711, 9.459], [5.684, 7.974, 11.373], [9.189, 8.784, 12.021], [3.293, 6.028, 10.974], [6.582, 0.962, 5.268], [6.97, 6.125, 4.95], [12.369, 4.443, 12.978], [0.372, 8.554, 2.832], [0.989, 11.802, 8.81], [12.572, 4.443, 9.394], [0.388, 3.922, 2.545], [10.643, 8.008, 6.456], [10.023, 7.534, 3.336], [1.774, 3.341, 10.978], [2.373, 4.192, 0.441], [6.165, 10.969, 4.166], [6.75, 8.736, 2.77], [4.243, 6.586, 0.699], [0.411, 8.03, 8.907], [8.11, 5.749, 0.624], [11.681, 8.621, 0.512], [1.488, 12.916, 6.165], [7.376, 3.574, 6.983], [10.964, 11.45, 3.062], [4.847, 4.786, 6.796], [9.644, 2.105, 5.942], [2.224, 1.3, 1.639], [11.434, 11.072, 5.94], [10.303, 12.162, 0.455], [12.072, 0.357, 4.573], [7.462, 11.5, 9.645], [11.815, 5.554, 4.768], [7.054, 3.166, 1.809], [8.537, 3.926, 10.497], [3.911, 4.85, 3.04], [1.185, 7.327, 0.094], [7.606, 1.329, 8.859], [9.217, 1.058, 3.226], [3.802, 13.131, 8.767], [8.862, 1.184, 11.811], [7.281, 11.157, 1.042], [2.081, 5.258, 7.978], [11.708, 9.972, 10.815], [10.158, 12.359, 8.667], [4.179, 1.434, 11.579], [12.635, 1.646, 9.616], [9.011, 9.987, 4.467], [5.386, 13.065, 2.511], [3.65, 1.787, 4.733], [2.758, 12.094, 3.459], [3.119, 9.409, 8.924], [9.803, 5.07, 7.145], [0.332, 11.866, 1.617]]}}, "structure_relaxed_by_dft": {"cubic_cell_side_angstrom": 12.779, "positions_angstrom": {"Ba": [[7.38, 0.305, 0.954], [1.15, 9.461, 10.134], [12.44, 12.214, 7.438], [0.556, 5.555, 10.692], [0.489, 10.535, 4.101], [10.094, 9.204, 7.904], [4.864, 2.136, 7.142], [7.462, 6.2, 10.878], [11.666, 2.749, 4.047], [10.002, 11.984, 10.602], [11.511, 6.037, 1.889], [6.318, 5.867, 2.305], [10.5, 2.914, 10.741], [8.749, 9.39, 1.433], [4.267, 2.54, 1.973], [11.893, 5.64, 7.108], [2.563, 4.577, 5.132], [6.057, 10.263, 10.849]], "Bi": [[0.379, 9.135, 0.762], [3.707, 3.571, 11.224], [3.746, 5.837, 8.466], [9.951, 12.023, 4.983], [2.484, 5.862, 1.68], [9.359, 5.558, 4.696], [0.635, 3.016, 0.672], [10.498, 8.592, 4.393], [3.247, 11.314, 7.645], [4.879, 12.526, 4.392], [7.668, 12.026, 7.613], [5.067, 10.209, 1.96], [10.999, 12.641, 1.816], [1.853, 1.061, 4.917], [1.515, 8.188, 6.893], [3.111, 12.682, 10.805], [6.703, 5.552, 6.85], [6.722, 8.766, 4.727], [7.88, 2.259, 4.136], [3.692, 7.657, 11.689], [0.787, 2.341, 8.995], [9.002, 2.991, 7.519], [8.75, 3.59, 0.916], [2.219, 12.391, 1.468], [10.641, 8.006, 11.311], [6.826, 2.038, 10.298]], "O": [[1.475, 10.374, 6.583], [3.513, 10.79, 11.63], [9.625, 4.085, 2.738], [0.903, 2.738, 5.741], [3.832, 3.692, 9.013], [5.544, 7.732, 10.781], [8.66, 8.488, 11.485], [3.057, 5.917, 10.642], [6.666, 0.741, 5.088], [6.869, 6.386, 4.919], [11.892, 4.286, 12.52], [0.401, 8.26, 2.605], [1.783, 11.646, 9.1], [12.144, 3.89, 9.021], [0.645, 4.268, 2.375], [9.868, 7.413, 6.02], [9.367, 7.125, 3.148], [1.622, 3.04, 10.878], [2.455, 4.148, 0.351], [5.921, 10.686, 3.88], [6.31, 8.419, 2.688], [4.295, 6.517, 0.572], [12.587, 8.092, 8.124], [8.156, 5.498, 0.383], [11.089, 8.554, 0.52], [2.674, 0.439, 6.883], [7.138, 3.499, 6.579], [10.594, 11.016, 3.075], [4.701, 4.903, 6.524], [9.52, 2.276, 5.53], [1.761, 1.467, 2.365], [11.065, 10.318, 5.879], [9.759, 11.797, 0.391], [11.875, 0.137, 4.903], [7.981, 10.851, 9.288], [11.485, 5.366, 4.61], [6.867, 3.026, 1.67], [8.017, 3.735, 9.899], [3.86, 4.971, 2.945], [0.831, 7.455, 12.296], [7.319, 1.204, 8.376], [9.051, 0.889, 2.962], [4.59, 12.452, 9.299], [8.336, 1.116, 11.36], [6.608, 10.64, 0.629], [1.857, 5.751, 7.579], [11.29, 9.737, 10.357], [9.759, 12.159, 7.568], [4.233, 1.556, 12.009], [12.035, 1.047, 9.722], [8.613, 9.62, 4.429], [5.073, 12.752, 2.309], [3.723, 2.069, 4.626], [2.775, 11.393, 3.221], [2.845, 8.48, 8.441], [9.336, 5.049, 7.231], [0.21, 11.63, 1.595]]}}, "notes_on_the_results": {"why_null": "Values of youngs_modulus_gpa, bulk_modulus_gpa and shear_modulus_gpa that aren't known to be sound are left out."}, "run_times": ["r²SCAN response to a field in our DFT code, 8 runs (99 to 101 atoms): 43 to 54 s each on one H100.", "r²SCAN+rVV10 relaxation in our DFT code, 4 runs (99 to 101 atoms): 212 to 401 s each on 8 vCPUs (AMD EPYC, Intel Xeon).", "r²SCAN+rVV10 force constants in our DFT code, along moves proposed by the learned potential PET-MAD-S 1.6, 4 runs (99 to 101 atoms): 157 to 216 s each on 8 vCPUs (AMD EPYC)."]}